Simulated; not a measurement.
{"formula": "ZnBeSe2", "space_group": "I-42d", "property": "point defect", "of": {"defect": "interstitial H"}, "method": {"name": "HSE06 supercell at one k-point, with the atoms held where r²SCAN left them after a search in PBEsol, and corrected for its size", "program": "VASP 6.6.1, with our DFT code for the band gap and the permittivities, and pydefect 0.10.1 for the correction", "known_error": "Hydrogen's levels were 0.09 eV from measured ones on average in eight semiconductors, though in wide gaps it came out deep where a shallow state is also seen."}, "notes": ["Charges from +1 to −1 were calculated, in a supercell of 48 atoms whose images lie 10.1 Å apart. There, at one mean-value k-point, away from Γ, VASP relaxed ten defect structures with PBEsol, and then, with r²SCAN, the best at each charge that the defect held. A relaxation stops, often at its first step in the second functional, once it is predicted to gain under 4 meV more in the first or 8 meV in the second, and that gain is counted. One that runs out of steps may have up to 50 meV left. The size correction (after Kumagai and Oba) uses a static permittivity of 8.6 to 8.7 by axis.", "Only its likeliest places were calculated, so a lower one may have been missed. Only the nearest neighbours are listed, so longer bonds may be left out.", "The remaining notes are on the crystal's structure and ground state.", "The gap in r²SCAN is typically 20 to 30% too narrow, by our tests."], "caution": "Some of these results are doubtful; see the notes after them.", "structure": {"cell": {"a": 5.434, "c": 10.711}, "sites": [["Zn", "4a", 0, 0, 0], ["Be", "4b", 0, 0, 0.5], ["Se", "8d", 0.2815, 0.25, 0.125]], "relaxed_in": "r²SCAN", "starting_structure": "a calculated one, made by putting other elements into a structure from the Materials Project or the Crystallography Open Database and relaxing it with the learned potential PET-OMat"}, "values": {"host_band_gap_eV": 3.61, "stable_charges": [1, -1], "transition_levels": [{"charges": "+1/-1", "above_valence_band_eV": 1.7, "below_conduction_band_eV": 1.91}]}, "ground_state": {"method": "r²SCAN", "program": "our DFT code", "energy_above_hull_meV_per_atom": 10, "magnetic_order": "none"}, "notes_on_the_results": {"notes": ["VASP then ran HSE06 on four of the defect's structures and on the perfect cell, with the atoms held. Those are the states that were stable in r²SCAN or might become so, and the hybrid hasn't tested any other charge. The valence-band top is the perfect cell's highest level, moved by r²SCAN's step from its k-point to the true top, and the gap of 3.6 eV is HSE06's by our DFT code.", "As the Fermi level rises through the gap, the defect's charge goes from +1 to −1. (+1/−1) lies 1.70 eV above the valence-band top and 1.91 eV below the conduction-band bottom. It takes more than one electron at once (negative U), and there the charge 0 lies 0.63 eV higher.", "Counting from the valence-band top, the study from r²SCAN's energies, in the same gap, has (+1/−1) at 1.63 eV.", "At a charge of +1, it has 1 Se at 1.50 Å, and one Zn atom has moved 0.7 Å away from it. At a charge of −1, it has 1 Be at 1.39 Å and 1 Zn at 1.88 Å, and one Be atom has moved 1.0 Å towards it.", "HSE06 often makes so wide a gap too narrow, by a few tenths of an eV or, in the widest, by over 2 eV, so levels may lie further from one edge or both than is given, and one just inside the true gap may be missed."]}, "run_times": {"this_property": ["Our DFT code, r²SCAN single point (8 atoms, 75 k-points): 7 s on 4 vCPUs (AMD EPYC).", "Our DFT code, HSE06 single point with band energies (8 atoms, 32 k-points, bands at 1 k-point): 26 s on 16 vCPUs (AMD EPYC).", "Our DFT code, r²SCAN single point with band energies (8 atoms, 147 k-points, bands at 4 k-points): 8 s on 4 vCPUs (AMD EPYC).", "Our DFT code, r²SCAN DFPT Γ-point phonons, permittivity and Born charges with their ground state (8 atoms, 75 k-points, further k-points of its own for the field's response): 17 s on 16 vCPUs (AMD EPYC).", "pydefect, finite-size charge corrections, 19 runs: 2 to 4 s each on 4 vCPUs (AMD EPYC), summing to 48 s.", "Its runs, timed or not, include those on the perfect crystal, and the semilocal search for the defect's structures."]}}